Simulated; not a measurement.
{"property": "capture of carriers at a defect's level", "host": "Hf₀.₅Zr₀.₅O₂ in hafnia's polar orthorhombic form, with Hf and Zr in alternate (001) planes", "formula": "HfZrO4", "space_group": "Pc", "defect": "Si on a site of Hf next to Si on a site of Hf", "symbol": "Si_Hf–Si_Hf", "level": "(+1/0)", "series": ["Capture at the levels of Si_Hf–Si_Hf in Hf₀.₅Zr₀.₅O₂ in hafnia's polar orthorhombic form, with Hf and Zr in alternate (001) planes", "Capture at the (+1/0) level of Si_Hf in Hf₀.₅Zr₀.₅O₂ in hafnia's polar orthorhombic form, with Hf and Zr in alternate (001) planes, alone and with a neighbouring defect"], "method": "Every value is calculated by DFT, and not measured, in our plane-wave PAW DFT code. Each is under its method's name: the screened hybrid HSE06; DD-r²SCAN, which is r²SCAN with a share of 1/ε∞ = 0.205 of unscreened exact exchange; the middle-range hybrid HISS; or plain r²SCAN, whose gap is too narrow. The cell has 144 sites, on r²SCAN's lattice, with one mean-value k-point and smooth cutoffs centred on 510 eV (HSE06 and HISS) and 540 eV (DD-r²SCAN and r²SCAN). Each charge's start came from a search of many sites, shapes and spins in r²SCAN and HSE06, on an earlier build. HSE06 relaxed those starts. To find two states that a downhill path joins, one charge's structure is then given the other charge and relaxed. Each method relaxed both states at those spins, and followed each along the line through the minima, with closed shells kept unpolarised. Lower electronic states were searched for at both minima's structures, and not at the other points. The points take a looser SCF tolerance than the default, which moved a test's energy by under 0.2 meV. Where the carrier leaves its orbital on the defect, the difference of the two curves is extended as a straight line. Levels have Kumagai and Oba's correction (Phys. Rev. B 89, 195205), and count from that method's own band edges. The ions beyond the cell are added, as a second vibration that a point charge displaces, to the relaxation energies, Huang–Rhys factors, light, barriers and cross-sections. Cross-sections follow Alkauskas, Yan and Van de Walle (Phys. Rev. B 90, 075202), on each method's anharmonic curves. All take HSE06's electron–phonon coupling with the bands within 26 meV of the edge, uncorrected for the cell's charge, and a point charge's Sommerfeld factor at HSE06's harmonic mean mass. That analysis is by our own code. There is no spin–orbit coupling, dispersion term, vibrational entropy or narrowing of the gap by vibrations.", "lab_check": {"result": "This kind missed most of the marks that were set before it was compared with measurements. Only its levels passed. The figures are HSE06's, mostly for Si, Ge and GaN, and no gate oxide or silicon nitride was checked.", "levels": "Passed in HSE06 and DD-r²SCAN, and missed in the other two. 55 of 57 were found, and missed by 0.13 eV on average (10% of the gap), and by up to 0.67. DD-r²SCAN's missed by 0.13, HISS's by 0.18 and r²SCAN's by 0.28. Differences within a host missed by 0.14 eV, which is 90% of their mean size, though those over 0.2 eV had the right sign in 93% of pairs. The only three in oxides (Ga₂O₃ and ZnO) were all about 0.4 eV too shallow (34 to 71% of their depth). HSE06's gaps of GaN and AlN are 8% too narrow, and the other hybrids' 5 to 16% too wide. Oxides' gaps may be further off.", "relaxation_energies": "Missed. 20 were too large by 0.17 eV on average (53% of the measured mean), as an offset and not a factor, and the other hybrids' were larger still. In GaN about 0.07 eV of that comes from how the measured ones are defined. Changes within a host were good to 28%, and those over 0.1 eV had the right sign in 96% of pairs. Ten phonon energies were 37% too low, largely as they leave out the ions beyond the cell.", "light": "Missed. All 16 energies were too low, by 0.45 eV on average (17%; DD-r²SCAN's missed by 12% and HISS's by 11%) and by up to 1.3 in ZnO, though changes over 0.2 eV within a host all had the right sign. Ten widths in GaN were within 11% on average, but their order was unreliable.", "cross_sections": "Missed badly. 30 of 44 got a value. The 16 that release under three times their relaxation energy were off by a median factor of 10, and by up to 10⁵. The other 14 were off by a median factor of about 6,000, and by up to 10¹⁰ or more, nearly all too low, as were all 7 at attractive centres.", "barriers": "Missed. The cross-sections' own had a value for only 11, which missed by 0.02 eV on average, or as much as their size. Of the 16 classical barriers on the curves, 8 were under 0.1 eV, and the rest were 0.12 to 2.3 eV. So a high barrier or a small cross-section here doesn't show that the real capture is slow."}, "known_error": "A random sample, of 69 levels of 25 defects, was repeated in HSE06 in a cell about twice as large, at one k-point. In gaps over 2 eV the levels moved by 0.3% of the gap on average, the relaxation energies by 1.5% of their mean and the barriers by 5% of theirs. In narrower gaps those were 1.3%, 7% and 27%, the last mostly in a few cases. Cross-sections typically moved under twofold, but at worst by over 10⁵ (in Ge). By the later, fuller set of those repeats, about one in nine distances between the minima, and one in seven Huang–Rhys factors, moved by 10% or more. Searching 26 crossings in all coordinates changed their barriers by about 20% of their mean, and lowered 5 by over 0.1 eV. In a small cell, VASP's HSE06 repeated 172 sums of the two relaxation energies to 0.3% of their mean in the wider gaps, and to 0.5% in the narrower. In one more it ended in another electronic state, and was 55% higher. A barrier that rests on an extended curve is rough. Searching 61 defects again, with three times the random moves, found a lower state at 7 of their 183 stable charges (4%).", "definitions": "Q is the mass-weighted distance along the straight line from the higher charge's minimum (x = 0) to the lower's (x = 1). A charge's relaxation energy is its energy at the other's structure above its own minimum. Its phonon energy is from the cell's curvature along Q about that minimum, and its Huang–Rhys factor counts the phonons in its relaxation. A barrier on the curves is the least classical energy at which the two states meet, with the carrier at its band's edge. Tunnelling or a crossing off the line can make a real activation energy far lower, and a repulsive centre's field adds to it. Marcus's is (released − λ)²/4λ, for the mean relaxation energy λ, where the two are within twofold. A capture is inverted if it releases more than the final charge's relaxation energy. Light's energies are vertical ones, between the level and that band's edge. They're given where they lie in the gap and both charges keep the carrier on the defect, and don't show that it glows. A width is at half height, for a Gaussian. It takes one vibration along the line for all those in the cell, and so is narrower than they would give wherever soft and stiff ones both take part. A cross-section is for direct capture by many phonons alone, into one final structure, and is the coefficient over √(3kT/m), with the density-of-states mass. It leaves out capture through excited or hydrogen-like states, other vibrations, Auger capture and light, so a real one can be far larger. The carrier is taken to be in its band, though many oxides trap holes by themselves. A host's atom between the sites, with an empty site beside it, has sometimes just swung aside by about 1 Å, with its bonds whole. A small v is a vacancy.", "notes_with_values_in_HSE06_unless_they_name_another_method": ["In this host HSE06 traps a hole with no defect, about 0.35 eV from its band's edge. So a defect binds one only by as much as its level is deeper than that.", "Some of these results are doubtful; see the notes after them."], "band_gap_eV": {"HSE06": 5.62, "DD-r²SCAN": 6.33, "HISS": 6.49, "r²SCAN": 4.47}, "level_above_valence_band_eV": {"HSE06": 1.26, "DD-r²SCAN": 1.69, "HISS": 1.82, "r²SCAN": 0.58}, "distance_between_the_minima_u½Å": {"HSE06": 2.87, "DD-r²SCAN": 2.92, "HISS": 3.02, "r²SCAN": 2.61}, "longest_move_of_an_atom_Å": {"HSE06": 0.2, "DD-r²SCAN": 0.2, "HISS": 0.21, "r²SCAN": 0.17}, "part_of_each_relaxation_energy_from_ions_beyond_the_cell_eV": 0.29, "states": [{"charge": 1, "net_spin_μB": 1, "structure_in_HSE06": "One Si lies 0.39 Å from a 7-fold site of Hf, with 5 O at 1.68 to 1.81 Å. One Si lies 0.66 Å from a 7-fold site of Hf, with 4 O at 1.63 to 1.67 Å. Those two atoms are 4.07 Å apart. Of the host's other atoms, these have drawn apart: Hf–O from 2.25 to 2.94 Å.", "relaxation_is_a_rough_one_from_an_extended_curve_in": "r²SCAN", "relaxation_energy_eV": {"HSE06": 1.28, "DD-r²SCAN": 1.4, "HISS": 1.57, "r²SCAN": 0.94}, "phonon_energy_meV": {"HSE06": 34, "DD-r²SCAN": 34, "HISS": 35, "r²SCAN": 32}, "Huang_Rhys_factor": {"HSE06": 33.0, "DD-r²SCAN": 36.0, "HISS": 41.0, "r²SCAN": 24.0}}, {"charge": 0, "net_spin_μB": 0, "structure_in_HSE06": "One Si lies on a 7-fold site of Hf, with 5 O at 1.72 to 1.87 Å. One Si lies 0.63 Å from a 7-fold site of Hf, with 4 O at 1.64 to 1.67 Å. Those two atoms are 3.95 Å apart. Of the host's other atoms, these have drawn apart: Hf–O from 2.25 to 2.96 Å.", "relaxation_energy_eV": {"HSE06": 1.58, "DD-r²SCAN": 1.63, "HISS": 1.73, "r²SCAN": 1.36}, "phonon_energy_meV": {"HSE06": 37, "DD-r²SCAN": 38, "HISS": 38, "r²SCAN": 37}, "Huang_Rhys_factor": {"HSE06": 38.0, "DD-r²SCAN": 39.0, "HISS": 41.0, "r²SCAN": 33.0}}], "electron_capture": {"reaction": "Si_Hf–Si_Hf(+1) + e⁻ → Si_Hf–Si_Hf(0)", "centre": "attractive", "energy_released_eV": {"HSE06": 4.36, "DD-r²SCAN": 4.64, "HISS": 4.68, "r²SCAN": 3.89}, "Marcus's_barrier_eV": {"HSE06": 1.49, "DD-r²SCAN": 1.61, "HISS": 1.39, "r²SCAN": 1.63}, "emitted_light_eV": {"HSE06": 2.77, "DD-r²SCAN": 3.01, "HISS": 2.95, "r²SCAN": 2.53}, "its_width_at_0_K_eV": {"HSE06": 0.63, "DD-r²SCAN": 0.63, "HISS": 0.64, "r²SCAN": 0.61}, "absorbed_light_that_frees_the_carrier_eV": {"DD-r²SCAN": 6.03, "HISS": 6.24}, "doubts_on_the_cross_section": "An attractive centre often captures much faster through its hydrogen-like states.", "direct_multiphonon_cross_section_at_300_K_cm²": {"HSE06": "under 1e-24", "DD-r²SCAN": "under 1e-24", "HISS": "under 1e-24", "r²SCAN": "under 1e-24"}, "in_HSE06": {"coupling_eV_per_u½Å": 0.0037, "coupling_taken_at": "Si_Hf–Si_Hf(0)", "Sommerfeld_factor_at_300_K": 9.2}}, "hole_capture": {"reaction": "Si_Hf–Si_Hf(0) + h⁺ → Si_Hf–Si_Hf(+1)", "centre": "neutral", "energy_released_eV": {"HSE06": 1.26, "DD-r²SCAN": 1.69, "HISS": 1.82, "r²SCAN": 0.58}, "barrier_rests_on_an_extended_curve_in": "DD-r²SCAN, HISS and r²SCAN", "barrier_on_the_curves_eV": {"HSE06": 0.0, "DD-r²SCAN": 0.02, "HISS": 0.01, "r²SCAN": 0.05}, "Marcus's_barrier_eV": {"HSE06": 0.01, "DD-r²SCAN": 0.01, "HISS": 0.0, "r²SCAN": 0.07}, "emitted_light_eV": {"DD-r²SCAN": 0.3, "HISS": 0.25}, "absorbed_light_that_frees_the_carrier_eV": {"HSE06": 2.85, "DD-r²SCAN": 3.33, "HISS": 3.55, "r²SCAN": 1.94}, "direct_multiphonon_cross_section_at_300_K_cm²": {"HSE06": 4.8e-15, "DD-r²SCAN": 2.7e-15, "HISS": 3.3e-15, "r²SCAN": 9e-16}, "its_range_among_the_hybrids_in_decades": 0.2, "in_HSE06": {"coupling_eV_per_u½Å": 0.013, "coupling_taken_at": "Si_Hf–Si_Hf(+1)", "Sommerfeld_factor_at_300_K": 1.0, "coefficient_at_300_K_cm³_per_s": 3.5e-08, "cross_section_cm²": {"150 K": 7.6e-15, "450 K": 3.4e-15}, "its_activation_energy_near_300_K_eV": -0.02}}, "agreement_between_methods": {"the_level_lies": {"in the gap's lower half": "HSE06, DD-r²SCAN, HISS and r²SCAN"}, "the_lower_barrier_on_the_curves_is": {"the hole's": "HSE06, DD-r²SCAN, HISS and r²SCAN"}, "the_electron's_capture_is": {"inverted": "HSE06, DD-r²SCAN, HISS and r²SCAN"}, "the_hole's_capture_is": {"not inverted": "HSE06 and r²SCAN", "inverted": "DD-r²SCAN and HISS"}, "range_of_λ_among_the_hybrids_as_percent_of_its_mean": 14}, "atoms_in_HSE06": {"orbital_that_takes_the_carrier": "By Löwdin's projections at x = 0.5 and one k-point, which can make like atoms differ, it has 59% on O9 (mostly p), 20% on O7 (mostly p) and 6% on O2 (mostly p), and 1% on the half of the atoms that is furthest from the defect.", "bonds_and_near_distances_that_change_most_Å_from_+1_to_0": ["O7–O9 2.21 → 2.47", "Zr1–O9 2.334 → 2.110", "Zr4–O9 2.665 → 2.491", "O8–Si1 1.752 → 1.868", "O7–Zr3 2.176 → 2.072", "Zr2–O3 2.362 → 2.271", "Zr4–O11 2.152 → 2.243"], "columns": "atom | place at x = 0, in Å from the defect's middle | move to x = 1, in Å | moments at x = 0 and 1, in μB | Bader charges likewise", "nearest_atoms": ["Si1 | 1.24 1.61 0.07 | -0.07 -0.10 0.15 | 0.01 0.00 | 3.30 3.28", "Si2 | -1.24 -1.61 -0.07 | -0.02 0.03 0.01 | 0.00 0.00 | 3.29 3.28", "O1 | -2.40 -2.64 -0.59 | 0.00 0.00 0.00 | 0.00 0.00 | -1.56 -1.56", "O3 | -1.00 -1.84 1.56 | -0.04 -0.07 0.01 | 0.01 0.00 | -1.56 -1.56", "O4 | 0.17 -2.27 -0.66 | -0.01 0.03 0.02 | 0.00 0.00 | -1.52 -1.52", "O5 | 0.21 2.75 -0.61 | -0.01 -0.04 0.07 | 0.00 0.00 | -1.55 -1.54", "O6 | 1.62 0.34 -1.06 | -0.05 -0.02 0.01 | 0.00 0.00 | -1.51 -1.49", "O7 | 1.55 2.21 1.69 | 0.07 0.10 0.05 | 0.22 0.00 | -1.39 -1.50", "O8 | 2.72 2.34 -0.54 | -0.02 -0.04 0.03 | 0.00 0.00 | -1.50 -1.46", "O9 | 0.10 0.66 1.09 | -0.08 -0.13 0.06 | 0.68 0.00 | -1.00 -1.48", "O10 | 2.48 -0.18 1.45 | -0.02 0.10 -0.07 | 0.00 0.00 | -1.35 -1.37", "Zr1 | 0.83 -1.01 2.54 | -0.04 0.08 -0.08 | 0.00 0.00 | 2.76 2.74", "Zr2 | -1.90 -3.73 2.67 | 0.01 0.01 0.00 | 0.00 0.00 | 2.75 2.75", "Zr3 | 0.70 3.96 2.67 | 0.03 -0.02 -0.01 | 0.00 0.00 | 2.75 2.74", "Zr4 | -2.00 1.30 2.61 | 0.08 -0.05 -0.07 | 0.00 0.00 | 2.74 2.73", "O11 | -2.50 2.30 4.45 | 0.03 -0.01 -0.01 | 0.00 0.00 | -1.38 -1.38"]}, "curves_in_HSE06": {"columns": "x | Q in u½Å | the cell's energy in eV above its own minimum, of Si_Hf–Si_Hf(+1) | of Si_Hf–Si_Hf(0). Brackets mark a point that the curve leaves out, as one charge's electrons are changing their state there or before it, and a dash one that wasn't obtained.", "points": ["-1.46 | -4.20 | 2.611 | (7.388)", "-1.09 | -3.12 | 1.409 | 5.465", "-0.72 | -2.07 | 0.608 | 3.769", "-0.36 | -1.03 | 0.146 | 2.367", "0.00 | 0.00 | 0.000 | 1.299", "0.25 | 0.72 | 0.069 | 0.738", "0.50 | 1.44 | 0.270 | 0.332", "0.75 | 2.15 | 0.591 | 0.084", "1.00 | 2.87 | 0.997 | 0.000", "1.32 | 3.80 | (1.438) | 0.147", "1.65 | 4.74 | – | 0.611", "1.97 | 5.67 | – | 1.415", "2.30 | 6.61 | – | 2.619"]}, "host_crystal": {"primitive_cell_Å": ["0.0000 5.0511 0.0000", "-0.0077 0.0000 5.0781", "5.2654 0.0000 -0.0080"], "supercell_matrix": [[-2, 1, -1], [1, -2, -1], [-1, -2, 1]], "nearest_image_Å": 12.5, "means_over_directions_in_r²SCAN": {"optical_permittivity": 4.88, "static_permittivity": 23.6, "mean_longitudinal_optical_phonon_meV": 83}, "masses_of_one_band_and_valley_in_HSE06": {"electron": {"density_of_states": 1.8, "harmonic_mean": 1.8}, "hole": {"density_of_states": 2.5, "harmonic_mean": 1.7}}}, "notes_on_the_results": {"notes_with_values_in_HSE06_unless_they_name_another_method": ["The search for starts, in HSE06 or r²SCAN, met a state well under its own lowest Si_Hf–Si_Hf(+1), at this charge or another, in which the host had rearranged further or another defect had formed. That state wasn't taken as a start.", "This Si_Hf–Si_Hf(0) lies 0.02 eV above the lowest that was found at that charge. The level between the two charges' lowest states is at 1.24 eV from the valence band's edge."]}, "run_times": ["HSE06 relaxation and search for lower electronic states in our DFT code, 3 runs (144 atoms): 27 to 34 s each on one H100.", "HSE06 in our DFT code: both charges' relaxations, the points of both curves, and the searches for lower electronic states (144 atoms): 187 s on one H100.", "HSE06 relaxation of the perfect supercell, and band edges in the primitive cell, in our DFT code (144 atoms): 24 s on one H200.", "HSE06 electron–phonon couplings with the band edges in our DFT code (144 atoms): 148 s on one H100.", "DD-r²SCAN in our DFT code: both charges' relaxations, the points of both curves, and the searches for lower electronic states (144 atoms): 260 s on one H100.", "DD-r²SCAN relaxation of the perfect supercell, and band edges in the primitive cell, in our DFT code (144 atoms): 24 s on one H200.", "HISS in our DFT code: both charges' relaxations, the points of both curves, and the searches for lower electronic states (144 atoms): 328 s on one H100.", "HISS relaxation of the perfect supercell, and band edges in the primitive cell, in our DFT code (144 atoms): 34 s on one H200.", "r²SCAN in our DFT code: both charges' relaxations, the points of both curves, and the searches for lower electronic states (144 atoms): 1,036 s on 32 vCPUs (AMD EPYC 9755).", "r²SCAN relaxation of the perfect supercell, and band edges in the primitive cell, in our DFT code (144 atoms): 17 s on 32 vCPUs (AMD EPYC)."]}